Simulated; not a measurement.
{"formula": "CdMnCr4S8", "space_group": "F-43m", "property": "effective masses", "method": {"name": "r²SCAN without spin–orbit coupling or phonons, as the bare bands' conductivity masses, averaged over each edge's carriers at 300 K", "program": "The DFT code and BoltzTraP2 26.3.1", "known_error": "We have no test on magnets, whose masses depend strongly on the functional."}, "notes": ["The distance to the next band is the least at one k-point, among the states within 0.1 eV of the edge.", "A density-of-states mass is that of one band with both spins which would hold as many carriers.", "Spin–orbit coupling splits a degenerate valence top, and in our tests on nine cubic crystals made the holes' density-of-states mass 1.8 times lighter.", "The moments are held in their order, which a real crystal may have lost at 300 K. Another order, even of nearly the same energy, can halve or double a heavy mass.", "The remaining notes are on the crystal's structure and ground state.", "r²SCAN can choose the wrong magnetic order, or give one to a crystal that really has none."], "caution": "The crystal's structure or ground state is in some doubt; see the notes after the results.", "values": {"electron_mass_mₑ": 0.68, "electron_density_of_states_mass_mₑ": 0.92, "effective_density_of_conduction_states_at_300_K_per_cm3": 2.2e+19, "conduction_bottom_at": "X", "distance_to_the_next_conduction_band_of_its_spin_eV": 0.09, "distance_to_the_conduction_bottom_of_the_other_spin_eV": 0.01, "hole_mass_mₑ": 0.74, "hole_density_of_states_mass_mₑ": 1.3, "effective_density_of_valence_states_at_300_K_per_cm3": 3.5e+19, "valence_top_at": "Γ", "distance_to_the_next_valence_band_of_its_spin_eV": 0.0, "distance_to_the_valence_top_of_the_other_spin_eV": 0.35}, "structure": {"cell": {"a": 10.188}, "sites": [["Cd", "4a", 0, 0, 0], ["Mn", "4c", 0.25, 0.25, 0.25], ["Cr", "16e", 0.6245, 0.6245, 0.6245], ["S", "16e", 0.3863, 0.3863, 0.3863], ["S", "16e", 0.8597, 0.8597, 0.8597]], "relaxed_in": "r²SCAN", "starting_structure": "a calculated one from the Materials Project"}, "ground_state": {"method": "r²SCAN", "program": "dft", "energy_above_hull_meV_per_atom": 3, "magnetic_order": "ferrimagnetic"}, "notes_on_the_results": {"notes": ["Three bands of one spin meet at the valence top, to within 5 meV.", "The remaining notes are on the crystal's structure and ground state.", "Without a U, the gap in r²SCAN of a compound with moments on an open d shell can be several times too narrow."]}, "run_times": {"this_property": ["r²SCAN single point with band energies (14 atoms, 5×5×5 k-mesh, bands at 16 k-points, spin-polarised): 24 s on 4 vCPUs (AMD EPYC).", "r²SCAN single point with band energies, 5 runs (14 atoms, 5×5×5 k-mesh, spin-polarised): from 26 s (bands at 90 k-points) to 49 s (bands at 320 k-points) on 16 vCPUs, summing to 3.2 min.", "BoltzTraP2, band interpolation and Boltzmann transport (14 atoms, 12 bands, 276 irreducible k-points): 8 s on 4 vCPUs (AMD EPYC).", "Together these used 53 vCPU-minutes."]}}